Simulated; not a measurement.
{"formula": "TlBiPa2O8", "space_group": "I-4", "property": "relaxed structure and formation energy", "method": {"name": "r²SCAN", "program": "dft", "known_error": "On compounds of Pa to Cm in our tests, with or without rVV10, it missed over 50 measured formation enthalpies by 0.07 to 0.08 eV per atom and 147 volumes by 2.2% on average. Its competing phases and elements may have used any of our builds. Put on one zero, their energies agreed within 0.13 meV per atom in nine of ten, but about one magnetic run in fifty ended in another state."}, "notes": ["A learned potential took the relaxation's first steps, and DFT finished it. No distortion of lower symmetry was looked for, except any that an order of spins or orbitals brings, so the crystal may be unstable against one.", "The values with spin–orbit coupling rest on a further run, with no atom moved. All the others leave it out. With Pa to Cm we haven't tested the coupling's effect on the formation energy against measurement, and it can differ much between functionals and between programs.", "The hull is built from a list of measured and predicted phases of these elements, in the same method. Most of those were relaxed by a learned potential and then loosely by DFT, which in a few left the potential's cell as it was.", "In our tests the cohesive energies of Th to Cm missed by up to 1 eV per atom.", "Without spin–orbit coupling, which lowers free atoms of Tl, Pb, Bi and Po, the cohesive energy is too high.", "A label such as Pa1 counts that element's sites, in the structure's order.", "Our list of phases has no other structure of this formula, so none was compared.", "Few compounds of Pa have been made, so a missing competing phase is likelier than usual.", "Protactinium has no stable isotope, so this crystal is radioactive.", "Where empty 5f levels set the gap, that in r²SCAN can be far narrower than a hybrid functional's, and we haven't tested it against measurement."], "values": {"formation_energy_eV_per_atom": -2.683, "energy_above_hull_meV_per_atom": 25, "cohesive_energy_eV_per_atom": 6.0, "band_gap_eV": 1.73, "gap_is_direct": false, "least_direct_gap_eV": 2.48, "density_g_per_cm3": 10.22, "volume_Å3_per_atom": 13.59, "magnetic_order": "none", "formation_energy_with_spin_orbit_eV_per_atom": -2.644, "band_gap_with_spin_orbit_eV": 1.7, "least_direct_gap_with_spin_orbit_eV": 2.26, "dimensions_of_bonding": 3, "is_polar": false, "nearest_neighbours_Å": {"Tl–O": 2.2, "Pa–O": 2.21, "Bi–O": 2.36}, "neighbours": {"Tl": "8 O (4 at 2.20 and 4 at 2.68 Å) [TlO₄ tetrahedron, angles 107 to 115°]", "Bi": "8 O (4 at 2.36 and 4 at 2.53 Å) [BiO₈ cube]", "Pa1": "8 O (4 at 2.27 and 4 at 2.34 Å) [distorted PaO₈ cube]", "Pa2": "8 O (4 at 2.21 and 4 at 2.42 Å) [PaO₈ cube]", "O1": "2 Pa at 2.21 and 2.27 Å, 1 Bi at 2.36 Å and 1 Tl at 2.68 Å", "O2": "1 Tl at 2.20 Å, 2 Pa at 2.34 and 2.42 Å and 1 Bi at 2.53 Å"}, "shortest_distances_of_other_pairs_Å": {"Tl–Bi": 3.86, "Tl–Pa": 3.86, "Bi–Pa": 3.86, "Pa–Pa": 3.86}, "lowest_mixture_of_other_formulas": [{"formula": "BiPaO4", "space_group": "R-3m", "share_of_atoms": 0.5, "formation_energy_eV_per_atom": -2.845, "structure_is_from": "our own calculations"}, {"formula": "Pa2O5", "space_group": "R-3m", "share_of_atoms": 0.292, "formation_energy_eV_per_atom": -3.848, "structure_is_from": "our own calculations"}, {"formula": "Tl2O3", "space_group": "Ia-3", "share_of_atoms": 0.208, "formation_energy_eV_per_atom": -0.783, "structure_is_from": "the Materials Project"}], "energy_above_that_mixture_meV_per_atom": 25}, "structure": {"cell": {"a": 5.469, "c": 10.9}, "sites": [["Tl", "2a", 0, 0, 0], ["Bi", "2c", 0, 0.5, 0.25], ["Pa", "2b", 0, 0, 0.5], ["Pa", "2d", 0, 0.5, 0.75], ["O", "8g", 0.2057, 0.2278, 0.6406], ["O", "8g", 0.2307, 0.2481, 0.8913]], "relaxed_in": "r²SCAN", "before_relaxation": {"source": "a calculated one from the Alexandria database", "space_group": "I-4", "cell": {"a": 5.512, "c": 10.97}, "sites": [["Tl", "2a", 0, 0, 0], ["Bi", "2c", 0, 0.5, 0.25], ["Pa", "2b", 0, 0, 0.5], ["Pa", "2d", 0, 0.5, 0.75], ["O", "8g", 0.2031, 0.2281, 0.6405], ["O", "8g", 0.2329, 0.2476, 0.8905]]}}, "notes_on_the_results": {"notes": ["Through its 8 O, Tl shares edges with 4 Bi and 8 Pa. Through its 8 O, Bi shares edges with 4 Tl and 8 Pa. Through its 8 O, each Pa shares edges with 4 Tl, 4 Bi and 4 Pa.", "The formation energy is relative to hcp Tl, rhombohedral Bi, tetragonal Pa and O₂ molecules.", "No moments survive from a start with parallel spins.", "The band gap is indirect, from the zone-boundary point k = (0.5, 0.5, 0.5) to Γ. The least direct gap lies at the zone-boundary point k = (0.5, 0.5, 0.5). Here k is in the reciprocal axes of the conventional cell."]}, "run_times": {"relaxation_and_ground_state": ["The learned potential PET-MAD, first guess at the structure, which DFT may not use (12 atoms): 14 s on 4 vCPUs (AMD EPYC).", "r²SCAN single point, 3 runs (12 atoms): from 13 s (245 k-points) to 23 s (75 k-points, spin-polarised) on 4 vCPUs, summing to 49 s.", "r²SCAN relaxation (12 atoms, 75 k-points, 5 steps): 14 s on 4 vCPUs (Intel Xeon).", "r²SCAN single point with band energies, 3 runs (12 atoms, 75 k-points): from 17 s (bands at 81 k-points) to 28 s (bands at 17 k-points) on 4 vCPUs (Intel Xeon), summing to 68 s.", "r²SCAN+SOC single point with band energies (12 atoms, 36 k-points, bands at 10 k-points): 14 s on 4 vCPUs (AMD EPYC).", "Together these used 11 vCPU-minutes."]}}